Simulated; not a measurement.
{"formula": "Cs3Mn2Br7", "space_group": "I4/mmm", "property": "effective masses", "method": {"name": "r²SCAN+U+rVV10 without spin–orbit coupling or phonons, as the bare bands' conductivity masses, averaged over each edge's carriers at 300 K", "program": "The DFT code and BoltzTraP2 26.3.1"}, "notes": ["A carrier's mass is the harmonic mean over directions.", "The distance to the next band is the least at one k-point, among the states within 0.1 eV of the edge.", "The moments are held in their order, which a real crystal may have lost at 300 K. Another order, even of nearly the same energy, can halve or double a heavy mass.", "These masses can depend strongly on the U, and with the same U two codes differed by a quarter in one of our tests. Real carriers in such a crystal may hop as small polarons, which are left out.", "The remaining notes are on the crystal's structure and ground state.", "In our tests on five chlorides and bromides, the gap in r²SCAN with a U was up to 1.5 eV too narrow.", "r²SCAN+U+rVV10 can choose the wrong magnetic order, or give one to a crystal that really has none."], "caution": "Some of these results are doubtful; see the notes after them.", "values": {"electron_mass_mₑ": 0.43, "electron_masses_by_direction_mₑ": {"in the ab plane": 0.33, "along c": 1.1}, "electron_density_of_states_mass_mₑ": 0.45, "effective_density_of_conduction_states_at_300_K_per_cm3": 7.6e+18, "distance_to_the_next_conduction_band_of_its_spin_eV": 0.14, "hole_mass_mₑ": 4.0, "hole_masses_by_direction_mₑ": {"in the ab plane": 4.6, "along c": 3.1}, "hole_density_of_states_mass_mₑ": 6.3, "effective_density_of_valence_states_at_300_K_per_cm3": 4e+20, "distance_to_the_next_valence_band_of_its_spin_eV": 0.0}, "structure": {"cell": {"a": 5.381, "c": 28.224}, "sites": [["Cs", "2a", 0, 0, 0], ["Cs", "4e", 0, 0, 0.1817], ["Mn", "4e", 0, 0, 0.4029], ["Br", "2b", 0, 0, 0.5], ["Br", "4e", 0, 0, 0.309], ["Br", "8g", 0, 0.5, 0.0935]], "relaxed_in": "r²SCAN+U+rVV10 (U = 1.7 eV on Mn)", "starting_structure": "a calculated one from the Alexandria database"}, "ground_state": {"method": "r²SCAN+U+rVV10", "program": "dft", "energy_above_hull_meV_per_atom": 14, "magnetic_order": "antiferromagnetic"}, "notes_on_the_results": {"notes": ["The magnetic cell is twice as large as the crystal's primitive cell. That folds the bands, so the next band can be the same one, brought from another wavevector."], "on_the_method": {"known_error": "We have no test on magnets or on bands as narrow as its holes', whose masses depend strongly on the functional and the U, and whose real carriers often hop as small polarons."}}, "run_times": {"this_property": ["r²SCAN+U+rVV10 single point with band energies, 7 runs (24 atoms, 48 k-points, spin-polarised): from 17 s (bands at 1 k-point) to 3.1 min (bands at 320 k-points) on 16 vCPUs (Intel Xeon), summing to 13 min.", "BoltzTraP2, band interpolation and Boltzmann transport (24 atoms, 24 bands, 505 irreducible k-points): 7 s on 4 vCPUs (Intel Xeon).", "Together these used 3.5 vCPU-hours."]}}